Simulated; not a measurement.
{"formula": "Pb5Ti5O14", "space_group": "P1", "property": "effective masses", "method": {"name": "r²SCAN+U without spin–orbit coupling or phonons, as the bare bands' conductivity masses, averaged over each edge's carriers at 300 K", "program": "The DFT code and BoltzTraP2 26.3.1", "known_error": "We have no test on the edges of a gap that may lie between d levels, whose masses depend strongly on the functional and the U."}, "notes": ["A carrier's mass is the harmonic mean over directions.", "The distance to the next band is the least at one k-point, among the states within 0.1 eV of the edge.", "Spin–orbit coupling on its heavy atoms can change the masses markedly.", "Values are capped at 50 mₑ. A heavier mass is only rough, and the interpolation's noise can make it far too light.", "The calculated cell is nearly 5 copies of a smaller one. That folds the bands, so the next band can be the same one, brought from another wavevector.", "The remaining notes are on the crystal's structure and ground state.", "In our tests on oxides, the gap in r²SCAN with a U missed measured ones by 0.5 eV on average, and was about as often too wide as too narrow."], "values": {"electron_mass_mₑ": 2.2, "electron_masses_by_direction_mₑ": {"at 12° from [1−10]": 1.2, "at 13° from c": 1.9, "at 23° from [110]": "over 50"}, "electron_density_of_states_mass_mₑ": 5.4, "effective_density_of_conduction_states_at_300_K_per_cm3": 3.1e+20, "distance_to_the_next_conduction_band_eV": 0.31, "hole_mass_mₑ": 2.5, "hole_masses_by_direction_mₑ": {"at 9° from the normal to the ab plane": 1.4, "at 12° from b": 2.9, "at 15° from a": 7.3}, "hole_density_of_states_mass_mₑ": 3.9, "effective_density_of_valence_states_at_300_K_per_cm3": 2e+20, "distance_to_the_next_valence_band_eV": 2.09}, "structure": {"cell": {"a": 5.984, "b": 7.084, "c": 8.531, "alpha": 77.28, "beta": 72.55, "gamma": 82.97}, "sites": [["Pb", "1a", 0, 0, 0], ["Pb", "1a", 0.1809, 0.8261, 0.6362], ["Pb", "1a", 0.4118, 0.6263, 0.2192], ["Pb", "1a", 0.6119, 0.4287, 0.8151], ["Pb", "1a", 0.8041, 0.2217, 0.4086], ["Ti", "1a", 0.0508, 0.523, 0.0136], ["Ti", "1a", 0.227, 0.3495, 0.6018], ["Ti", "1a", 0.4349, 0.1352, 0.2091], ["Ti", "1a", 0.617, 0.9587, 0.7981], ["Ti", "1a", 0.8342, 0.7418, 0.4049], ["O", "1a", -0.0099, 0.2012, 0.6758], ["O", "1a", -0.0027, 0.682, 0.1818], ["O", "1a", 0.0919, 0.5851, 0.4852], ["O", "1a", 0.1906, 0.4904, 0.7849], ["O", "1a", 0.2019, 0.9861, 0.2852], ["O", "1a", 0.3009, 0.3759, 0.0864], ["O", "1a", 0.3985, 0.2872, 0.383], ["O", "1a", 0.42, 0.7749, 0.8882], ["O", "1a", 0.4811, 0.1855, 0.6855], ["O", "1a", 0.6007, 0.0796, 0.9834], ["O", "1a", 0.6085, 0.5835, 0.4812], ["O", "1a", 0.6922, 0.9775, 0.2859], ["O", "1a", 0.7958, 0.8845, 0.5874], ["O", "1a", 0.7959, 0.3962, 0.0804]], "relaxed_in": "r²SCAN+U (U = 1.4 eV on Ti)", "starting_structure": "a calculated one from the Alexandria database"}, "ground_state": {"method": "r²SCAN+U", "program": "dft", "energy_above_hull_meV_per_atom": 108, "magnetic_order": "none"}, "notes_on_the_results": {"notes": ["Electrons: 1.17 mₑ at 12° from [1−10], 1.95 at 13° from c and 730 at 23° from [110], with a harmonic mean of 2.19. Their density-of-states mass, with all bands and valleys, is 5.38 mₑ. At the edge's own wavevector, the next band lies 0.52 eV higher. Among the states within 0.1 eV of the edge, that vertical distance falls to about 0.31 eV."]}, "run_times": {"this_property": ["r²SCAN+U single point with band energies, 6 runs (24 atoms, 144 k-points): from 32 s (bands at 1 k-point) to 2.0 min (bands at 320 k-points) on 16 vCPUs (AMD EPYC), summing to 8.2 min.", "BoltzTraP2, band interpolation and Boltzmann transport (24 atoms, 3 bands, 626 irreducible k-points): 9 s on 4 vCPUs (AMD EPYC).", "Together these used 2.2 vCPU-hours."]}}